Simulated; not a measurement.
{"formula": "Rb2CaV2O7", "space_group": "P2_1/c", "property": "refractive index and optical absorption", "method": {"name": "r²SCAN by independent particles, moved to HSE06's gap, without excitons, local fields, phonons or spin–orbit coupling", "program": "dft", "known_error": "In our tests on 54 crystals with direct gaps over 1.2 eV, it missed the refractive index measured below the gap by 3% on average, while Abbe numbers were about a quarter too high, and absorption near the edge was often only half the measured."}, "notes": ["The onsets share the error of HSE06's gap. In our tests on 35 oxides of early transition metals to which it gave over 4 eV, HSE06's gap was always wider than the measured one, mostly an edge of absorption, by 1.0 eV on average.", "The remaining notes are on the crystal's structure and ground state.", "In a chromate or an alkali metal's vanadate, the gap in r²SCAN can be too wide, as four were by 15 to 23% in our tests."], "structure": {"cell": {"a": 10.319, "b": 5.981, "c": 14.979, "beta": 116.28}, "sites": [["Rb", "4e", -0.0049, 0.2201, 0.1256], ["Rb", "4e", 0.4726, 0.2338, 0.3278], ["Ca", "4e", 0.2719, 0.2389, 0.5232], ["V", "4e", 0.1607, 0.7324, 0.1404], ["V", "4e", 0.3294, 0.7291, 0.3784], ["O", "4e", 0.0182, 0.2059, 0.4322], ["O", "4e", 0.1799, 0.6865, 0.7619], ["O", "4e", 0.2281, 0.5591, 0.598], ["O", "4e", 0.2462, 0.0114, 0.6458], ["O", "4e", 0.2942, 0.03, 0.9061], ["O", "4e", 0.3302, 0.5857, 0.9625], ["O", "4e", 0.4839, 0.7328, 0.3653]], "relaxed_in": "r²SCAN", "starting_structure": "a calculated one from the Materials Project"}, "values": {"refractive_index_at_long_wavelengths": 1.8, "electronic_permittivity": 3.25, "refractive_index_at_589_nm": 1.84, "refractive_index_at_589_nm_by_polarisation": {"nearly perpendicular to the ab plane": 1.79, "at 7° from a": 1.86, "along b": 1.87}, "birefringence_at_long_wavelengths": 0.082, "birefringence_at_589_nm": 0.087, "abbe_number": 29, "onset_of_direct_absorption_at_1_per_μm_eV": 5.26, "onset_above_band_gap_eV": 0.11, "onset_of_direct_absorption_at_10_per_μm_eV": 5.4, "direct_absorption_at_589_nm_per_μm": 0, "efficiency_of_an_ideal_solar_cell_0.5_μm_thick_by_direct_absorption_percent": 0.0}, "ground_state": {"method": "r²SCAN", "program": "dft", "energy_above_hull_meV_per_atom": 0, "magnetic_order": "none"}, "notes_on_the_results": {"notes": ["Every transition is moved up by 1.24 eV, which makes the least direct gap 5.16 eV, as in HSE06. That is also its band gap, to within 0.02 eV.", "The transition across r²SCAN's least direct gap, at Γ, is forbidden or nearly so: its Kane energy 2|p|²/m is under 0.01 eV. The first transition at that point whose mean Kane energy is 1 eV or more lies 0.30 eV higher.", "The polarisations' onsets lie close together: their spread, from where one reaches 1 per μm to where all do, is 0.04 eV.", "Up to 12 eV, the mean ε₂, smoothed by 0.1 eV, has 6 peaks, of which the lowest in energy and the most prominent are 3.7 at 5.9 eV, 3.2 at 6.6 eV, 3.7 at 7.4 eV and 4.3 at 9.1 eV."]}, "run_times": {"this_property": ["HSE06 single point with band energies (48 atoms, 8 k-points, bands at 4 k-points): 40 s on 32 vCPUs (AMD EPYC).", "r²SCAN single point with independent-particle optics (48 atoms, 24 k-points, 12-point k-mesh for the optics, 417 bands, k·p interpolation between the k-points): 75 s on 16 vCPUs (AMD EPYC).", "r²SCAN single point with independent-particle optics (48 atoms, 24 k-points, 1 k-point for the optics, 150 empty bands): 38 s on 16 vCPUs (AMD EPYC).", "Together these used 51 vCPU-minutes."]}}